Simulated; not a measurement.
{"formula": "KAsIF3", "space_group": "P-1", "property": "band gap", "method": {"name": "HSE06, without phonons or spin–orbit coupling, but for the values that name the coupling", "program": "dft"}, "notes": ["The change that spin–orbit coupling makes to the gap is from HSE06 made self-consistent with it.", "Coordinates of k are in the reciprocal axes of the conventional cell."], "caution": "The crystal's structure or ground state is in some doubt; see the notes after the results.", "values": {"band_gap_eV": 4.55, "gap_type": "indirect", "valence_top_at": "Γ", "conduction_bottom_at": "zone-boundary point k = (0, 0.5, −0.5)", "least_direct_gap_eV": 4.6, "least_direct_gap_at": "zone-boundary point k = (0, 0.5, −0.5)", "band_gap_with_spin_orbit_eV": 4.32, "gap_type_with_spin_orbit": "indirect, but nearly direct", "least_direct_gap_with_spin_orbit_eV": 4.34}, "structure": {"cell": {"a": 4.628, "b": 8.314, "c": 8.706, "alpha": 114.08, "beta": 101.03, "gamma": 104.88}, "sites": [["K", "2i", 0.0247, 0.3633, 0.172], ["As", "2i", 0.3263, 0.1835, 0.7266], ["I", "2i", 0.4699, 0.7977, 0.6114], ["F", "2i", 0.2981, 0.1915, 0.9301], ["F", "2i", 0.2551, 0.7166, 0.1744], ["F", "2i", 0.3377, 0.4204, 0.7995]], "relaxed_in": "r²SCAN", "starting_structure": "a calculated one from the Alexandria database"}, "ground_state": {"method": "r²SCAN", "program": "dft", "energy_above_hull_meV_per_atom": 0, "band_gap_eV": 3.89, "band_gap_with_spin_orbit_eV": 3.68, "magnetic_order": "none"}, "notes_on_the_results": {"notes": ["The remaining notes are on the crystal's structure and ground state.", "The crystal's relaxation moved far from the starting structure."], "on_the_method": {"known_error": "In our tests on ten ionic halides to which it gave 4 to 6 eV, HSE06 was 1.1 to 2.6 eV narrower than the measured band gap."}}, "run_times": {"this_property": ["HSE06 single point with band energies, 2 runs (12 atoms): 6 s (16 k-points, bands at 2 k-points) and 19 s (24 k-points, bands at 7 k-points) on 16 vCPUs.", "HSE06+SOC single point with band energies (12 atoms, 16 k-points, bands at 2 k-points): 2.6 min on 16 vCPUs (Intel Xeon).", "Together these used 49 vCPU-minutes."]}}